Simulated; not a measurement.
{"formula": "CeS", "space_group": "Fm-3m", "property": "the elastic constants, and the bulk, shear and Young's moduli", "method": {"name": "small strains, starting from the crystal as relaxed in AM05", "program": "VASP 6.6.1", "run_in": "AM05", "as_run": ["VASP strained the relaxed crystal, in AM05."], "in_general": "The cell is strained slightly along each independent direction, its atoms are relaxed, and the elastic constants are read from the stresses, in the ground state's own method and magnetic order. The moduli are Hill's means for a dense polycrystal at 0 K. They say how a perfect crystal gives at first, and nothing of when it yields or breaks. Our DFT code, VASP or ABINIT gives the forces and stresses, and our own scripts fit the constants to them. Outside our DFT code they also relax the atoms, and they correct VASP's stress for its cutoff."}, "notes": ["VASP strained the relaxed crystal, in AM05."], "caution": "Some of these results are doubtful; see the notes after them.", "structure": {"cell": {"a": 5.603}, "sites": [["Ce", "4a", 0, 0, 0], ["S", "4b", 0.5, 0.5, 0.5]], "relaxed_in": "AM05", "starting_structure": "a measured one from the Crystallography Open Database"}, "values": {"bulk_modulus_in_GPa": 97, "shear_modulus_in_GPa": 55, "Young's_modulus_in_GPa": 139}, "notes_on_the_results": {"notes": ["Elastic constants in GPa (atoms relaxed under strains of about 2%): C₁₁ = 264, C₁₂ = 13.1, C₄₄ = 29.6.", "A polycrystal, by Hill's mean: bulk modulus 96.8 GPa, shear modulus 55.3 GPa, Young's modulus 139 GPa, Poisson's ratio 0.26. The crystal is so anisotropic that the mean is only a rough guide, since Reuss's and Voigt's bounds put the shear modulus between 42.7 and 67.9 GPa."]}, "run_times": {"this_calculation": ["The learned potential PET-OMat, finite-difference Hessian to precondition DFT's relaxation, 2 runs (2 atoms): 1 s each on 4 vCPUs (AMD EPYC).", "VASP, AM05 relaxation in a fixed cell for the elastic constants, 2 runs (2 atoms, 21×21×21 k-mesh, 1 step): 57 s to 1.8 min each on 16 vCPUs.", "Together these used 44 vCPU-minutes."]}}